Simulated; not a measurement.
{"formula": "Mg2SiO4", "space_group": "Pnma", "property": "relaxed structure and ground state", "method": {"name": "r²SCANh", "program": "dft", "in_general": "The crystal is relaxed with density functional theory in a plane-wave PAW code, using r²SCANh, a hybrid of r²SCAN with a tenth of exact exchange, with spin. DFT starts from a learned potential's guess (PET-MAD or PET-OMat) where that lies near the starting structure, and from the starting structure too where the guess goes far. A few collinear magnetic orders are tried wherever a moment survives, and the relaxation keeps the starting symmetry unless such an order lowers it. All this is at 0 K, for perfectly ordered crystals, without zero-point energy, spin–orbit coupling, a Hubbard U or long-range dispersion forces. Here r²SCAN relaxes each crystal first and searches its magnetic orders. r²SCANh then relaxes it again on a coarser k-mesh, and its energy is corrected to the usual mesh by the change that r²SCAN shows between the two. That leaves an error of about 2 meV per atom in an insulator, and up to 20 in a metal. Where both functionals give a crystal no moments and a gap of over 0.15 eV, and r²SCAN shows that the coarser mesh displaces its structure, that is corrected in the same way."}, "values": {"volume_Å3_per_atom": 10.25, "density_g_per_cm3": 3.26, "formation_energy_eV_per_atom": -3.102, "band_gap_eV": 6.62, "least_direct_gap_eV": 6.62, "magnetic_order": "none"}, "structure": {"cell": {"a": 10.157, "b": 5.959, "c": 4.74}, "sites": [["Mg", "4a", 0, 0, 0], ["Mg", "4c", 0.2232, 0.25, 0.4912], ["Si", "4c", 0.4062, 0.25, 0.926], ["O", "4c", 0.0535, 0.25, 0.7219], ["O", "4c", 0.4085, 0.25, 0.2659], ["O", "8d", 0.163, 0.5327, 0.2765]], "relaxed_in": "r²SCANh", "starting_structure": "a measured one from the Crystallography Open Database", "before_relaxation": {"space_group": "Pnma", "cell": {"a": 10.201, "b": 5.983, "c": 4.755}, "sites": [["Mg", "4a", 0, 0, 0], ["Mg", "4c", 0.2227, 0.25, 0.4915], ["Si", "4c", 0.406, 0.25, 0.9264], ["O", "4c", 0.0531, 0.25, 0.7211], ["O", "4c", 0.4084, 0.25, 0.2653], ["O", "8d", 0.1627, 0.5332, 0.2778]]}}, "measured": ["Measured at an unlisted temperature: a = 10.201 Å, b = 5.983 Å and c = 4.755 Å (Yamazaki and Toraya, Journal of Applied Crystallography, 1999; COD 9014297). The relaxed volume is 1.1% smaller. In the measured cell, the relaxed fractional coordinates put every atom within 0.01 Å of its measured place."], "notes_on_the_results": {"notes": ["Relaxed Mg₂SiO₄: space group Pnma, 28 atoms in the primitive cell, 10.25 Å³ per atom, 3.26 g/cm³", "Neighbours: Mg1 has 6 O (2 at 2.06, 2 at 2.08 and 2 at 2.12 Å) [MgO₆ octahedron, angles 75 to 105°]. Mg2 has 6 O at 2.04 to 2.20 Å [MgO₆ octahedron, angles 72 to 110°]. Si has 4 O (1 at 1.61, 2 at 1.63 and 1 at 1.65 Å) [SiO₄ tetrahedron, angles 102 to 116°]. O1 has 1 Si at 1.65 Å and 3 Mg (1 at 2.04 and 2 at 2.06 Å). O2 has 1 Si at 1.61 Å and 3 Mg (2 at 2.08 and 1 at 2.16 Å). O3 has 1 Si at 1.63 Å and 3 Mg (1 at 2.06, 1 at 2.12 and 1 at 2.20 Å). The shortest Mg–Si distance is 2.68 Å, Mg–Mg 2.98 Å and Si–Si 3.61 Å.", "Formation energy: −3.102 eV per atom, from hcp Mg (space group P6_3/mmc), Si (space group Fd-3m) and O₂ molecules.", "Magnetism: no moments.", "r²SCAN had relaxed the crystal to 10.33 Å³ per atom.", "Band gap (r²SCANh): 6.62 eV, direct, at Γ. On this structure r²SCAN's gap is 5.72 eV, and direct."]}, "run_times": {"this_calculation": ["r²SCAN single point, 2 runs (28 atoms): 9 s (18 k-points) and 19 s (36 k-points, spin-polarised) on 4 vCPUs.", "r²SCAN single point, 2 runs (28 atoms, 140 k-points): 7 to 19 s each on 16 vCPUs.", "r²SCAN relaxation (28 atoms, 36 k-points, 4 steps): 8 s on 16 vCPUs (Intel Xeon).", "r²SCANh relaxation (28 atoms, 18 k-points, 5 steps): 48 s on 16 vCPUs (AMD EPYC).", "r²SCAN single point with band energies (28 atoms, 36 k-points, bands at 72 k-points): 9 s on 16 vCPUs (Intel Xeon).", "r²SCAN single point with band energies (28 atoms, 36 k-points, bands at 4 k-points): 7 s on 4 vCPUs (AMD EPYC).", "r²SCANh single point (28 atoms, 16 k-points): 12 s on 16 vCPUs (Intel Xeon).", "Together these used 30 vCPU-minutes."]}}